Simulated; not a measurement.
{"material": "amorphous Zr₅₈La₃₀Si₁₂ oxide", "nominal_atomic_percent": {"La": 10.53, "O": 64.91, "Si": 4.21, "Zr": 20.35}, "how_its_cells_were_made": "The learned potential PET-MAD-S 1.6 cooled 6 melts of about 98 atoms (starting temperature 3800 to 4500 K) at 84 to 98 K/ps, with its pressure corrected to DFT's, to 45% of their starting temperature, and then to 300 K in a few ps. VASP, in r²SCAN+rVV10 without spin, then relaxed each glass's atoms and volume at 0 K. Springs kept the hot anions from pairing. So fast a quench leaves more disorder than a real glass has, and the composition may really crystallise or unmix.", "cell": "Number 1 of 6. One cell's values scatter about the glass's.", "atoms_in_the_cell": {"La": 10, "O": 63, "Si": 4, "Zr": 20}, "structure": {"method": "A learned potential's quench, last relaxed in r²SCAN+rVV10 by our DFT code.", "cubic_cell_side_angstrom": 10.86, "positions_angstrom": {"La": [[9.43, 1.44, 7.41], [5.33, 6.41, 8.89], [9.7, 5.78, 5.21], [4.23, 2.4, 7.2], [2.33, 8.01, 3.86], [2.41, 6.04, 6.83], [4.08, 2.38, 0.69], [8.15, 8.4, 7.17], [6.92, 4.57, 2.4], [6.03, 10.85, 9.38]], "O": [[8.16, 0.6, 0.01], [1.98, 5.98, 2.5], [7.69, 7.35, 9.83], [8.97, 1.84, 1.98], [6.69, 1.63, 6.34], [10.68, 9.37, 0.55], [0.57, 1.23, 0.57], [10.28, 0.43, 9.39], [0.5, 3.59, 2.82], [4.29, 4.37, 2.24], [4.02, 0.38, 5.38], [9.7, 4.27, 0.22], [4.32, 0.16, 7.96], [6.1, 9.35, 2.31], [3.57, 4.79, 8.56], [8.65, 3.97, 3.84], [0.68, 7.48, 6.02], [0.64, 5.84, 9.02], [2.99, 6.84, 10.17], [8.34, 2.56, 9.22], [5.06, 5.99, 6.64], [5.48, 0.48, 0.92], [6.75, 10.04, 5.3], [0.74, 2.07, 5.13], [8.11, 9.13, 0.72], [5.58, 5.98, 0.46], [1.81, 3.57, 7.25], [5.69, 2.53, 9.17], [6.76, 3.22, 0.52], [3.6, 5.9, 4.58], [5.04, 8.09, 4.92], [2.91, 2.28, 9.49], [8.05, 10.34, 8.4], [8.7, 8.0, 4.86], [4.28, 7.66, 2.16], [8.84, 0.93, 4.94], [6.41, 6.14, 4.3], [10.1, 8.17, 8.93], [8.57, 9.74, 3.07], [2.06, 4.43, 0.49], [2.75, 2.11, 2.67], [2.9, 10.25, 2.94], [10.08, 3.59, 6.39], [7.66, 7.07, 2.28], [3.02, 8.5, 6.7], [1.31, 0.57, 7.47], [7.23, 4.86, 9.28], [0.29, 2.69, 9.29], [1.35, 10.05, 5.11], [10.1, 6.25, 2.86], [1.15, 4.76, 5.11], [3.26, 2.95, 5.04], [0.23, 8.8, 3.07], [8.9, 6.17, 7.46], [2.16, 8.61, 1.06], [10.42, 6.84, 0.38], [1.64, 9.42, 9.09], [9.98, 9.92, 6.52], [2.85, 0.13, 0.31], [5.88, 8.66, 7.77], [0.21, 0.55, 3.24], [5.16, 8.85, 10.56], [6.68, 1.24, 3.54]], "Si": [[5.04, 6.43, 5.11], [7.12, 0.8, 5.04], [6.98, 3.33, 9.75], [0.79, 3.43, 6.03]], "Zr": [[9.21, 9.71, 9.96], [1.17, 10.5, 1.64], [9.25, 6.0, 9.36], [6.92, 8.34, 3.89], [2.64, 4.03, 3.5], [10.13, 10.0, 4.49], [9.67, 2.12, 10.81], [0.23, 5.1, 1.52], [9.6, 8.02, 1.95], [6.55, 7.77, 0.69], [4.66, 9.65, 6.49], [1.08, 9.38, 7.05], [7.4, 0.23, 1.85], [4.13, 9.64, 1.32], [3.57, 6.09, 1.12], [1.19, 7.84, 10.22], [2.45, 0.96, 4.37], [9.89, 2.41, 3.64], [1.54, 0.77, 9.46], [1.76, 4.09, 9.36]]}}, "density": {"method": "The volume that VASP's r²SCAN+rVV10 gave after the learned potential's quench.", "known_error": "It was 4% from the measured density (root mean square) in 45 oxide glasses and dense films.", "g_per_cm3": 5.62}, "thermal_conductivity": {"method": "Calculated by the harmonic theory of Allen and Feldman, in r²SCAN+rVV10 without spin, by our plane-wave PAW DFT code. That relaxed the cell's atoms again at its volume, to 0.003 eV/Å, and found its force constants by perturbation theory, at 500 eV and Γ. They were interpolated to 4×4×4 wavevectors, with the long-ranged forces of the Born charges. A mode's diffusivity sums its couplings to the others by the heat flux, and we gave that sum's delta function a Gaussian's standard deviation of 1.1 meV, which is four spacings of the lower half of the modes. The modes have Bose–Einstein statistics, and the structure is frozen at every temperature. Anharmonicity, the long free paths of sound waves, any electrons' heat and a film's interfaces are left out.", "known_error": "It usually reads low, and it failed its check on films. For about 55 bulk oxide glasses at room temperature, it gave a median 0.8 of the measured value, and 0.65 to 1.1 for eight in ten. About a quarter of those were measured as diffusivities, which we multiplied by our own heat capacities. For 19 oxide and nitride films the median was 0.8 too, but that range was 0.5 to 1.6, and it predicted the changes between one laboratory's films no better than assuming none. In–Zn and In–Ga–Zn oxides read 0.45 to 0.75, and no oxide of Hf or Zr could be checked. Other temperatures are nearly unchecked, and the cold values can be much lower still, as Si₃N₄'s was at 100 K.", "at_300_k_w_per_m_k": 0.829, "along_x_y_and_z_at_300_k_w_per_m_k": [0.797, 0.848, 0.843], "by_temperature_w_per_m_k": {"100 K": 0.416, "150 K": 0.58, "200 K": 0.695, "250 K": 0.775, "300 K": 0.829, "400 K": 0.895, "500 K": 0.931, "600 K": 0.952}}, "dielectric_response": {"method": "Perturbation theory in r²SCAN+rVV10 by our DFT code, on a shifted 2×2×2 mesh, with the ions' part from the harmonic modes at Γ. One soft mode can dominate that part in a cell.", "known_error": "These weren't themselves checked against measurements. In 356 oxide cells both constants were a median 2% above those of a method in VASP, whose static constant erred by about 25% against measured oxides. That one was 1.6 to 1.8 times too high for five of nine films with much La or Zr, and only 0.4 to 0.6 of the four highest measured constants, those of Nb₂O₅, SrTa₂O₆, LaLuO₃ and a bismuth borate.", "electronic_dielectric_constant": 4.37, "static_dielectric_constant": 26.9, "mean_born_charges_e": {"La": 4.29, "O": -2.48, "Si": 3.35, "Zr": 5.0}}, "run_times": ["r²SCAN+rVV10 relaxation, perturbation theory with a field and Allen–Feldman sums in our DFT code (97 atoms): 507 s on 16 vCPUs (AMD EPYC)."]}